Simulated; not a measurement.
{"material": "amorphous SiO₂/largely crystalline HfO₂ with an oxide layer of 75% Mo and 25% In", "family": "dipole layers between amorphous silica and largely crystalline hafnia", "design": {"dopant": "Mo", "codopant": "In", "share": 25}, "added_cations_1e14_per_cm2": {"In": 1.81, "Mo": 5.44}, "method": "Learned potentials made this structure. NEP89 quenched the two films, and PET-MAD relaxed them, and then, with every mass set to 25 u, melted the middle of the stack at 5000 K, held it at 3200 K for 4.5 ps, cooled it to 1400 K in 9 ps and then to 100 K, and relaxed it. r²SCAN at 500 eV (PAW, Γ point, dipole correction) then relaxed it for up to 12 steps, towards 0.12 eV/Å. Atoms tagged 0 stayed where the potentials put them, and those tagged 2 moved as one body. The undoped stacks' and crystalline oxides' values were calculated beforehand in the DFT code, with the same PAW files. A threshold shift is the vacuum step of a blank, which is the same stack with a layer of HfO₂, less this stack's.", "check_against_measurements": "This method missed its check: for six elements, differences between mean shifts were 0.32 V off, where 0.25 was allowed and predicting no change gives 0.44. That supports a large change's direction, and not its size. The other quantities are unchecked. No measured shift was compared for In. No measured shift was compared for Mo.", "limits": "There is no silicon channel, gate metal or fixed charge, and the layer was put at the interface by hand. The potentials have no explicit long-range electrostatics. PET-MAD's energies favour large dipoles more than r²SCAN's do, so it probably exaggerates differences between layers. The slab's free faces can set its gap. The melt's height is fixed by an assumed volume for each oxide, which the added thickness mostly repeats.", "note": "This is one small glass. Its step scatters from glass to glass by 0.6 to 1.2 V, depending on the layer, so only the mean of many is a prediction. A state's shares are as the DFT code divides it among the atoms, and another division would give other shares.", "zero_of_the_shifts": "The blank only adds HfO₂ to HfO₂, which should shift nothing, yet its vacuum step lies 0.26 ± 0.05 V from that of the stack with no layer, for an unknown cause. So the zero of these shifts is unsure by about that much, and those from the blank were mostly more negative than the measured ones.", "threshold_shift_of_all_cells_V": {"mean": -0.289, "standard_error": 0.073, "cells": 125, "mean_from_the_stack_with_no_layer": -0.028}, "r2SCAN": {"vacuum_step_hafnia_less_silica_eV": -1.348, "slab_gap_eV": 1.987, "highest_filled_state_shares": {"O": 0.95, "Si": 0.0, "Hf": 0.05, "Mo": 0.0, "In": 0.0}, "lowest_empty_state_shares": {"O": 0.35, "Si": 0.0, "Hf": 0.04, "Mo": 0.61, "In": 0.0}, "threshold_shift_V": 0.35, "largest_force_left_eV_per_angstrom": 0.159, "dopants": {"In": {"effective_coordination_number": 5.16, "oxygen_bond_angstrom": 2.149, "share_of_its_oxygens_on_Si": 0.0, "share_of_its_oxygens_on_Hf": 0.64}, "Mo": {"effective_coordination_number": 4.45, "oxygen_bond_angstrom": 1.829, "share_of_its_oxygens_on_Si": 0.14, "share_of_its_oxygens_on_Hf": 0.61}}, "Si_O_Si_bridges": 45, "oxygens_on_one_Si": 6, "O_O_bonds": 0}, "structure_from_the_learned_potentials": {"cell_angstrom": [10.5, 10.5, 31.0], "elements": "O O Si Si Si Si O Si O O O Si O O O O O O O O Si Si Si Si O O O O O O O Si O O O O O O Si O Si O O O Si Si Si Si O O Si Si Si O O O Si O O O O O O Si Si Si O O O O O O Hf O O O Hf O Hf O O Hf Hf O Hf O O O O Hf O Hf Hf O O O O O O O O O O O O O O O O Hf O O Hf Hf O Hf O O O O Hf Hf Hf O Hf Hf Hf Hf O O O O O O Hf O O O O Hf Hf O O Hf O Mo O O In O O O Mo O O O O O O O O Mo O In O O O Mo Mo O O O Mo", "tags": "01000011111001110101001001000010001001101101101111101111101100010011000011211122222122212221112211222121211111121222211212121221121122211211212111111111111111111111111111111", "positions_angstrom": [[1.488, 1.186, 7.274], [3.662, 1.358, 10.384], [5.208, 3.607, 6.618], [2.001, 6.512, 8.839], [0.108, 1.765, 7.968], [2.524, 10.424, 7.048], [0.366, 3.748, 11.306], [7.961, 1.067, 12.165], [3.466, 2.529, 12.726], [3.276, 10.224, 12.406], [6.933, 2.286, 12.423], [10.142, 4.735, 8.268], [2.964, 9.984, 8.567], [9.799, 9.074, 10.783], [4.738, 9.453, 10.388], [2.541, 6.276, 17.051], [0.076, 7.246, 5.474], [2.56, 10.326, 19.469], [6.92, 10.474, 6.487], [8.017, 0.008, 13.39], [5.449, 0.636, 6.82], [6.545, 5.991, 6.76], [3.007, 3.944, 13.401], [3.738, 6.014, 6.483], [5.057, 3.62, 8.234], [6.516, 3.888, 10.412], [7.717, 6.801, 6.004], [5.443, 2.107, 6.141], [2.614, 6.814, 5.65], [1.752, 9.341, 6.116], [2.392, 6.899, 10.343], [5.653, 4.68, 9.298], [9.348, 0.839, 7.459], [1.266, 7.563, 7.843], [7.771, 7.962, 11.09], [9.539, 5.99, 7.448], [3.376, 6.123, 8.068], [4.131, 7.553, 12.094], [9.637, 4.778, 11.03], [9.103, 8.836, 6.589], [4.417, 9.142, 11.949], [0.166, 1.717, 9.569], [10.342, 3.314, 7.488], [9.4, 1.705, 11.929], [6.937, 3.866, 11.987], [9.23, 7.217, 6.404], [2.991, 1.238, 11.876], [6.843, 9.514, 13.907], [4.623, 5.503, 10.282], [9.144, 4.467, 9.511], [0.211, 2.136, 11.134], [4.172, 0.146, 9.446], [3.585, 6.252, 11.27], [8.446, 4.485, 12.065], [10.031, 6.347, 11.115], [0.526, 8.227, 18.201], [9.342, 7.716, 11.628], [7.96, 9.428, 8.684], [1.399, 1.338, 11.815], [7.572, 0.213, 10.841], [6.523, 4.466, 6.192], [3.907, 4.44, 6.055], [3.986, 0.092, 6.301], [8.218, 9.349, 10.27], [1.427, 7.761, 6.226], [8.323, 10.082, 7.257], [6.098, 4.725, 13.043], [3.022, 5.168, 12.336], [5.176, 6.732, 6.293], [1.083, 5.178, 8.879], [6.45, 5.825, 8.41], [5.37, 0.556, 8.44], [7.182, 1.411, 21.275], [8.109, 1.727, 19.548], [7.432, 4.266, 23.703], [4.145, 7.254, 19.148], [5.605, 5.184, 14.929], [10.094, 2.204, 15.641], [7.433, 8.047, 25.082], [0.437, 6.8, 23.501], [3.932, 4.272, 23.713], [5.683, 5.383, 23.986], [3.931, 8.05, 25.088], [10.34, 10.227, 19.575], [5.683, 0.139, 23.995], [0.433, 4.271, 23.712], [9.182, 1.501, 25.475], [5.076, 2.102, 20.153], [2.182, 1.506, 25.482], [3.932, 2.802, 25.106], [5.683, 1.503, 25.473], [0.559, 6.531, 21.421], [7.345, 5.257, 21.16], [2.128, 0.136, 21.908], [2.183, 9.198, 25.519], [2.182, 3.951, 25.526], [0.952, 3.882, 17.329], [5.101, 8.021, 21.273], [9.179, 3.946, 25.524], [0.435, 9.525, 23.703], [3.925, 1.553, 23.519], [6.2, 6.906, 17.934], [2.181, 6.756, 25.466], [8.7, 3.679, 17.549], [7.431, 1.548, 23.517], [6.654, 3.274, 21.63], [9.163, 6.51, 18.315], [5.403, 5.34, 21.87], [9.291, 5.386, 21.754], [7.622, 5.328, 17.597], [9.908, 8.0, 20.941], [3.92, 6.801, 23.502], [9.201, 8.407, 19.215], [0.434, 8.048, 25.087], [5.685, 9.194, 25.514], [2.183, 0.144, 24.0], [7.433, 9.521, 23.696], [5.742, 1.368, 17.496], [6.855, 4.633, 19.377], [3.931, 9.525, 23.703], [3.837, 9.68, 21.182], [0.432, 2.801, 25.107], [4.453, 3.314, 21.538], [9.184, 6.751, 25.454], [0.431, 0.899, 21.093], [9.182, 5.382, 23.986], [2.182, 5.388, 23.991], [3.753, 6.496, 21.093], [9.03, 8.458, 16.083], [5.686, 3.948, 25.525], [9.104, 0.608, 21.845], [7.325, 7.265, 20.266], [5.681, 6.754, 25.453], [0.434, 1.553, 23.52], [7.432, 2.799, 25.103], [3.802, 4.571, 20.049], [1.143, 5.309, 19.611], [9.181, 9.192, 25.512], [2.353, 7.927, 21.187], [9.411, 1.963, 18.064], [9.184, 0.138, 23.996], [5.591, 0.243, 21.911], [7.431, 6.795, 23.499], [4.046, 7.435, 17.012], [2.382, 2.76, 21.06], [5.894, 8.136, 19.367], [3.93, 4.19, 14.684], [8.326, 0.52, 17.089], [5.256, 3.27, 18.441], [3.064, 2.938, 18.329], [5.884, 4.354, 16.806], [5.386, 9.083, 17.378], [6.614, 10.439, 17.09], [0.401, 2.426, 19.619], [5.11, 9.79, 19.623], [2.336, 1.851, 15.752], [1.469, 3.864, 14.047], [0.717, 0.672, 17.406], [2.23, 5.419, 21.959], [5.647, 9.571, 12.87], [7.248, 8.004, 14.184], [1.954, 3.602, 19.487], [7.646, 5.888, 15.559], [0.604, 6.064, 17.486], [6.368, 10.268, 15.305], [9.611, 7.7, 13.239], [7.418, 9.321, 18.708], [8.898, 7.215, 14.938], [1.528, 9.811, 18.125], [10.246, 6.161, 15.508], [4.784, 6.882, 15.297], [2.707, 9.109, 16.984], [1.122, 3.01, 15.674]]}, "structure_after_r2SCAN": {"cell_angstrom": [10.5, 10.5, 31.0], "elements": "O O Si Si Si Si O Si O O O Si O O O O O O O O Si Si Si Si O O O O O O O Si O O O O O O Si O Si O O O Si Si Si Si O O Si Si Si O O O Si O O O O O O Si Si Si O O O O O O Hf O O O Hf O Hf O O Hf Hf O Hf O O O O Hf O Hf Hf O O O O O O O O O O O O O O O O Hf O O Hf Hf O Hf O O O O Hf Hf Hf O Hf Hf Hf Hf O O O O O O Hf O O O O Hf Hf O O Hf O Mo O O In O O O Mo O O O O O O O O Mo O In O O O Mo Mo O O O Mo", "tags": "01000011111001110101001001000010001001101101101111101111101100010011000011211122222122212221112211222121211111121222211212121221121122211211212111111111111111111111111111111", "positions_angstrom": [[1.488, 1.186, 7.274], [3.676, 1.368, 10.381], [5.208, 3.607, 6.618], [2.001, 6.512, 8.839], [0.108, 1.765, 7.968], [2.524, 10.424, 7.048], [0.38, 3.751, 11.292], [7.995, 1.069, 12.162], [3.509, 2.556, 12.724], [3.321, 10.259, 12.432], [6.976, 2.294, 12.417], [10.142, 4.735, 8.268], [2.964, 9.984, 8.567], [9.853, 9.088, 10.723], [4.753, 9.472, 10.404], [2.612, 6.339, 17.057], [0.076, 7.246, 5.474], [2.867, 10.324, 19.315], [6.92, 10.474, 6.487], [8.042, -0.001, 13.38], [5.449, 0.636, 6.82], [6.545, 5.991, 6.76], [3.037, 3.977, 13.38], [3.738, 6.014, 6.483], [5.057, 3.62, 8.234], [6.531, 3.885, 10.4], [7.717, 6.801, 6.004], [5.443, 2.107, 6.141], [2.614, 6.814, 5.65], [1.752, 9.341, 6.116], [2.397, 6.917, 10.337], [5.653, 4.68, 9.298], [9.348, 0.839, 7.459], [1.266, 7.563, 7.843], [7.828, 7.977, 11.089], [9.539, 5.99, 7.448], [3.376, 6.123, 8.068], [4.135, 7.57, 12.09], [9.655, 4.78, 11.011], [9.103, 8.836, 6.589], [4.438, 9.156, 11.962], [0.172, 1.71, 9.571], [10.342, 3.314, 7.488], [9.442, 1.695, 11.947], [6.964, 3.87, 11.966], [9.23, 7.217, 6.404], [3.025, 1.263, 11.878], [6.916, 9.443, 13.874], [4.632, 5.512, 10.281], [9.14, 4.46, 9.506], [0.236, 2.137, 11.128], [4.172, 0.146, 9.446], [3.596, 6.274, 11.255], [8.468, 4.504, 12.058], [10.061, 6.347, 11.058], [0.702, 8.32, 18.097], [9.413, 7.732, 11.574], [7.96, 9.428, 8.684], [1.435, 1.362, 11.82], [7.614, 0.22, 10.835], [6.523, 4.466, 6.192], [3.907, 4.44, 6.055], [3.986, 0.092, 6.301], [8.258, 9.359, 10.256], [1.427, 7.761, 6.226], [8.323, 10.082, 7.257], [6.11, 4.733, 13.005], [3.016, 5.185, 12.304], [5.176, 6.732, 6.293], [1.083, 5.178, 8.879], [6.45, 5.825, 8.41], [5.37, 0.556, 8.44], [7.137, 1.472, 21.207], [8.079, 1.832, 19.492], [7.297, 4.368, 23.677], [4.106, 7.444, 19.152], [5.652, 5.251, 14.878], [10.136, 2.23, 15.669], [7.298, 8.149, 25.056], [0.302, 6.902, 23.474], [3.797, 4.374, 23.686], [5.548, 5.485, 23.96], [3.795, 8.152, 25.062], [10.512, 10.297, 19.616], [5.548, 0.241, 23.969], [0.297, 4.373, 23.686], [9.047, 1.603, 25.449], [4.936, 2.198, 20.062], [2.046, 1.608, 25.456], [3.797, 2.904, 25.08], [5.547, 1.605, 25.446], [0.395, 6.571, 21.364], [7.204, 5.239, 21.16], [2.062, 0.21, 21.83], [2.047, 9.3, 25.493], [2.047, 4.053, 25.499], [0.967, 3.939, 17.316], [4.77, 8.269, 21.313], [9.044, 4.048, 25.498], [0.3, 9.627, 23.676], [3.79, 1.655, 23.493], [6.106, 6.947, 17.863], [2.046, 6.858, 25.44], [8.67, 3.764, 17.504], [7.296, 1.65, 23.491], [6.52, 3.308, 21.578], [9.192, 6.649, 18.172], [5.253, 5.409, 21.839], [9.12, 5.398, 21.755], [7.615, 5.462, 17.567], [9.623, 7.929, 20.742], [3.785, 6.903, 23.476], [9.381, 8.612, 19.012], [0.299, 8.15, 25.061], [5.549, 9.296, 25.488], [2.047, 0.246, 23.974], [7.297, 9.623, 23.67], [5.89, 1.413, 17.368], [6.826, 4.672, 19.319], [3.796, 9.628, 23.676], [3.913, 10.037, 21.099], [0.297, 2.903, 25.081], [4.319, 3.41, 21.484], [9.048, 6.853, 25.428], [0.388, 1.068, 21.1], [9.047, 5.484, 23.96], [2.047, 5.49, 23.965], [3.537, 6.646, 21.118], [9.191, 8.481, 15.947], [5.55, 4.05, 25.499], [9.021, 0.717, 21.801], [6.968, 7.221, 20.37], [5.545, 6.856, 25.427], [0.299, 1.655, 23.494], [7.297, 2.901, 25.077], [3.619, 4.708, 20.063], [1.039, 5.346, 19.53], [9.046, 9.294, 25.486], [1.971, 7.829, 21.001], [9.405, 2.074, 18.008], [9.049, 0.24, 23.969], [5.464, 0.52, 21.939], [7.296, 6.897, 23.472], [4.115, 7.505, 16.94], [2.289, 2.796, 20.973], [5.831, 8.198, 19.397], [3.943, 4.279, 14.66], [8.417, 0.458, 17.19], [5.344, 3.253, 18.337], [3.099, 3.078, 18.264], [5.904, 4.414, 16.733], [5.274, 9.237, 17.521], [6.678, 10.392, 17.112], [0.351, 2.524, 19.552], [5.646, 9.974, 19.802], [2.392, 1.938, 15.751], [1.489, 3.859, 14.002], [0.829, 0.729, 17.412], [2.065, 5.456, 21.951], [5.673, 9.55, 12.898], [7.348, 7.925, 14.052], [1.924, 3.703, 19.384], [7.702, 5.927, 15.52], [0.641, 6.137, 17.409], [6.503, 10.076, 15.346], [9.735, 7.719, 13.173], [7.486, 9.106, 18.495], [9.005, 7.208, 14.85], [1.717, 9.876, 18.019], [10.318, 6.108, 15.418], [4.85, 6.966, 15.232], [2.783, 9.212, 16.773], [1.153, 3.066, 15.65]]}, "run_times": ["melt and quench of 2 cells with the learned potential PET-MAD, 64 runs (173 atoms): 3,303 to 6,552 s each on 4 vCPUs (AMD EPYC).", "r²SCAN relaxation, 128 runs (173 atoms): 122 to 1,024 s each on 16 vCPUs (AMD EPYC, Intel Xeon).", "HSE06 single point, 3 runs (173 atoms): 577 to 1,211 s each on 16 vCPUs (AMD EPYC, Intel Xeon)."]}